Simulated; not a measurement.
{"formula": "Pb2Mn3(HPO4)2(PO4)2", "space_group": "P2_1/c", "property": "effective masses", "method": {"name": "r²SCAN+U without spin–orbit coupling or phonons, as the bare bands' conductivity masses, averaged over each edge's carriers at 300 K", "program": "The DFT code and BoltzTraP2 26.3.1"}, "notes": ["A carrier's mass is the harmonic mean over directions.", "The distance to the next band is the least at one k-point, among the states within 0.1 eV of the edge.", "Spin–orbit coupling on its heavy atoms can change the masses markedly.", "The moments are held in their order, which a real crystal may have lost at 300 K. Another order, even of nearly the same energy, can halve or double a heavy mass.", "Values are capped at 50 mₑ. A heavier mass is only rough, and the interpolation's noise can make it far too light.", "These masses can depend strongly on the U, and with the same U two codes differed by a quarter in one of our tests. Real carriers in such a crystal may hop as small polarons, which are left out.", "Coordinates of k are in the reciprocal axes of the conventional cell.", "The remaining notes are on the crystal's structure and ground state.", "In our tests on oxides of divalent Mn or Ni, the gap in r²SCAN with a U was mostly too narrow, by up to 1.8 eV.", "With spin–orbit coupling a gap in r²SCAN+U is usually too narrow, so it needn't be nearer the real one than the gap without.", "r²SCAN+U can choose the wrong magnetic order, or give one to a crystal that really has none."], "caution": "Some of these results are doubtful; see the notes after them.", "structure": {"cell": {"a": 7.949, "b": 8.927, "c": 9.6, "beta": 100.9}, "sites": [["Pb", "4e", 0.4085, 0.0253, 0.2532], ["Mn", "2a", 0, 0, 0], ["Mn", "4e", 0.1063, 0.6377, 0.0923], ["H", "4e", 0.3976, 0.1722, 0.9285], ["P", "4e", 0.1414, 0.2051, 0.7314], ["P", "4e", 0.3418, 0.7047, 0.4338], ["O", "4e", 0.0489, 0.181, 0.8566], ["O", "4e", 0.0748, 0.0975, 0.6081], ["O", "4e", 0.1144, 0.1299, 0.1825], ["O", "4e", 0.2499, 0.6073, 0.5283], ["O", "4e", 0.2932, 0.6701, 0.2764], ["O", "4e", 0.317, 0.6307, 0.9706], ["O", "4e", 0.3377, 0.186, 0.7821], ["O", "4e", 0.4604, 0.1654, 0.0347]], "relaxed_in": "r²SCAN+U (U = 1.7 eV on Mn)", "starting_structure": "a measured one from the Crystallography Open Database"}, "values": {"electron_mass_mₑ": 2.0, "electron_masses_by_direction_mₑ": {"at 10° from the normal to the ab plane": 1.4, "along b": 2.0, "at 10° from a": 3.1}, "electron_density_of_states_mass_mₑ": 2.4, "effective_density_of_conduction_states_at_300_K_per_cm3": 9.4e+19, "conduction_bottom_at": "near k = (0.5, 0.11, 0)", "distance_to_the_next_conduction_band_of_its_spin_eV": 0.02, "hole_mass_mₑ": 26, "hole_masses_by_direction_mₑ": {"at 5° from c": 14, "at 5° from the normal to the bc plane": 42, "along b": "over 50"}, "hole_density_of_states_mass_mₑ": 11, "effective_density_of_valence_states_at_300_K_per_cm3": 9.3e+20, "valence_top_at": "zone-boundary point k = (0.5, 0.5, 0)", "distance_to_the_next_valence_band_of_its_spin_eV": 0.0}, "ground_state": {"method": "r²SCAN+U", "program": "dft", "energy_above_hull_meV_per_atom": 0, "magnetic_order": "antiferromagnetic"}, "notes_on_the_results": {"notes": ["Holes, whose edge lies at the zone-boundary point k = (0.5, 0.5, 0): 14.0 mₑ at 5° from c, 41.5 at 5° from the normal to the bc plane and 55 along b, with a harmonic mean of 26.4. Their density-of-states mass, with all bands and valleys, is 11.1 mₑ. At the edge's own wavevector, the next band of its spin lies 0.08 eV lower. Among the states within 0.1 eV of the edge, that vertical distance falls to zero.", "The remaining notes are on the crystal's structure and ground state.", "In rougher runs, whose k-points may differ, another magnetic order lies only 2.8 meV per Mn above the one that is given, and has a gap in r²SCAN+U that is about 0.4 eV narrower.", "The ground state's band edges weren't searched for again with spin–orbit coupling, so its gap with that may be too wide."], "on_the_method": {"known_error": "We have no test on magnets or on bands as narrow as its holes', whose masses depend strongly on the functional and the U, and whose real carriers often hop as small polarons."}}, "run_times": {"this_property": ["r²SCAN+U single point with band energies, 10 runs (54 atoms, 60 k-points, spin-polarised): from 43 s (bands at 1 k-point) to 5.0 min (bands at 265 k-points) on 16 vCPUs (AMD EPYC), summing to 31 min.", "BoltzTraP2, band interpolation and Boltzmann transport (54 atoms, 16 bands, 611 irreducible k-points): 34 s on 4 vCPUs (AMD EPYC).", "Together these used 8.2 vCPU-hours."]}}